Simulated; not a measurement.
{"formula": "NaSn4(PO4)3", "space_group": "R3c", "property": "band gap", "method": {"name": "HSE06, without phonons or spin–orbit coupling, but for the values that name the coupling", "program": "dft", "known_error": "In our tests on crystals other than halides to which it gave 4 to 6 eV, HSE06 missed 14 measured band gaps by 0.4 eV on average, nearly always too narrow, and 28 edges of absorption by as much, either way."}, "notes": ["HSE06's band edges were sought on its k-mesh, at points where the ground state's bands lie at or near their edges, and where its own levels pointed to a narrower gap. So a place that symmetry doesn't fix is usually taken from those bands, and is only rough.", "The change that spin–orbit coupling makes to the gap is from HSE06 made self-consistent with it.", "Coordinates of k are in the reciprocal axes of the conventional cell."], "structure": {"cell": {"a": 9.649, "c": 24.315}, "sites": [["Na", "6a", 0, 0, 0.0028], ["Sn", "6a", 0, 0, 0.1489], ["Sn", "18b", 0.1382, 0.406, 0.4479], ["P", "18b", 0.005, 0.4553, 0.2421], ["O", "18b", 0.0228, 0.4821, 0.6865], ["O", "18b", 0.0453, 0.4371, 0.5662], ["O", "18b", 0.1491, 0.4019, 0.1183], ["O", "18b", 0.1718, 0.4901, 0.2612]], "relaxed_in": "r²SCAN", "starting_structure": "a measured one from the Crystallography Open Database"}, "values": {"band_gap_eV": 4.84, "gap_type": "indirect, but nearly direct", "valence_top_at": "Γ", "conduction_bottom_at": "near k = (0.09, 0.03, 0)", "least_direct_gap_eV": 4.85, "least_direct_gap_at": "near k = (0.09, 0.03, 0)", "band_gap_with_spin_orbit_eV": 4.77, "least_direct_gap_with_spin_orbit_eV": 4.78}, "ground_state": {"method": "r²SCAN", "program": "dft", "energy_above_hull_meV_per_atom": 0, "band_gap_eV": 4.19, "band_gap_with_spin_orbit_eV": 4.12, "magnetic_order": "none"}, "notes_on_the_results": {"notes": ["At their nearest, the two edges' k-points lie 0.09 Å⁻¹ apart."]}, "run_times": {"this_property": ["HSE06 single point with band energies, 2 runs (40 atoms): 38 s (9 k-points, bands at 1 k-point) and 68 s (2×2×2 k-mesh, bands at 2 k-points) on 16 vCPUs (AMD EPYC).", "HSE06+SOC single point with band energies (40 atoms, 9 k-points, bands at 1 k-point): 3.0 min on 32 vCPUs (AMD EPYC).", "Together these used 2.1 vCPU-hours."]}}